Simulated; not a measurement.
{"material": "amorphous Sc₀.₇Al₀.₃O₁.₅ on Si", "family": "amorphous insulators on silicon, germanium and other cubic channels", "design": {"channel": "Si", "host": "Sc", "guest": "Al", "share": 0.3, "nitrogen": 0}, "what": "one periodic stack of amorphous Sc₀.₇Al₀.₃O₁.₅ and Si(001), with two interfaces", "formula": "Al15Sc35O91Si88", "method": "A stack is periodic, with two abrupt interfaces on Si(001), and has no native oxide, interlayer, hydrogen or fixed charge. The insulator has just enough extra anions to take the electrons of the faces' cut bonds. The insulator was melted and quenched between the faces by the learned potential PET-MAD, with every mass set to 25 u, under restraints that keep the channel whole, its back bonds free of anions, the anions apart and the film unpolarised. Then r²SCAN relaxed it for up to about eight steps at one k-point, with the channel's inner planes held, and lined up the two sides by the potentials at their atoms. The insulator's edges are medians over 6 cells of the glass alone, which PET-MAD quenched and r²SCAN relaxed. They are from PBE0 with 1/ε∞ of exact exchange, in one snapshot of PET-MAD's zero-point and 300 K vibrations. The channel's edges are HSE06's at r²SCAN's lattice, with the valence edge raised as spin–orbit coupling raises r²SCAN's. The code is our DFT code, but for the channel's lattice and spin–orbit shift and the glass's ε∞, which are VASP's.", "check_against_measurements": {"summary": "This method failed its check, against internal photoemission from one group on 12 channels and photoemission from seven groups on silicon. Between channels, a change in the insulator's conduction edge over the channel's valence edge was 0.68 eV off (root mean square), where 0.5 was allowed and predicting no change gives 0.70. A change of insulator was 0.69 eV off for electrons, against 0.64, and 0.87 for holes, against 0.92. Without silica, both were about twice as far off as predicting no change. Against internal photoemission, the conduction edges of insulators other than silica lay 0.5 eV too low on silicon, on average, and 0.5 eV too high on germanium. Barriers for holes were 0.7 eV too high on average, and Al₂O₃'s and HfO₂'s on silicon 0.9 to 2.3 eV too high. Nine of the alloy channels weren't compared, SiGe among them. The channel's gap, which the barrier for electrons subtracts, is unchecked, as are the density, the permittivity and the bonds.", "properties": {}}, "caveats": ["The potential feels no long-range field, and it sets where the ions near the interface end up, and so the interface's dipole. Melting eight pairs again in r²SCAN moved their mean barriers by up to 0.7 eV, and the standard errors leave that out.", "A stack has a gap if r²SCAN gives it over 0.3 eV at its one k-point. The others are averaged in, and the mean is unsound if they are the majority.", "By our own rule, a cell is partly crystallised if its cations' strongest Bragg peak is over half a perfect crystal's. Glassy ones have 0.15 to 0.4 of it, and some lie between.", "The hybrid's gaps of these glasses can miss those of real films by about 2 eV either way. Silica's is 9.9 eV against a measured 8.9 (Afanas'ev and Stesmans, 2000)."], "against_photoemission": "This very pair wasn't compared. In the check's Sc₂O₃ on Si, the insulator's conduction edge over the channel's valence edge is 0.33 eV below one group's measured value, and the barrier for holes is 0.51 eV above what follows from that group's gap of the insulator. This design may miss by another amount.", "this_stack": {"electron_barrier_ev": 1.958, "hole_barrier_ev": 3.222, "r2scan_gap_at_one_k_point_ev": 1.21}, "mean_of_all_stacks": {"electron_barrier_ev": 1.591, "hole_barrier_ev": 3.589, "percent_with_a_gap": 90.0}, "partly_crystallised": false, "strongest_bragg_peak_of_the_cations": 0.234, "mean_atom_of_the_channel_faces": {"bonds_to_insulator_anions": 2.0, "bonds_to_insulator_cations": 0.0, "bonds_along_the_face": 0.0, "share_with_under_four_bonds": 0.0}, "largest_force_left_ev_angstrom": 0.091, "quench_ps": 14.1, "structure_from_learned_potential": {"lattice_angstrom": [[10.88, 0.0, 0.0], [0.0, 10.88, 0.0], [0.0, 0.0, 30.147]], "sites_fractional": [["Si", 0.9784, 0.9793, 0.4515], ["Si", 0.2786, 0.2779, 0.4541], ["Si", 0.02, 0.5142, 0.4442], ["Si", 0.2318, 0.7195, 0.4462], ["Si", 0.5073, 0.0166, 0.4599], ["Si", 0.7281, 0.2168, 0.4609], ["Si", 0.4763, 0.491, 0.4481], ["Si", 0.7823, 0.7611, 0.4529], ["Si", 0.1273, 0.3645, 0.4058], ["Si", 0.3799, 0.1282, 0.4094], ["Si", 0.1236, 0.8741, 0.4073], ["Si", 0.3722, 0.6209, 0.3997], ["Si", 0.6275, 0.3694, 0.4125], ["Si", 0.8667, 0.1206, 0.4088], ["Si", 0.6201, 0.8696, 0.4139], ["Si", 0.8806, 0.6283, 0.4025], ["Si", 0.9948, 0.2439, 0.3624], ["Si", 0.2518, 0.0024, 0.3635], ["Si", 0.0033, 0.7543, 0.359], ["Si", 0.2446, 0.4933, 0.3588], ["Si", 0.5041, 0.2507, 0.3626], ["Si", 0.7432, 0.9949, 0.3634], ["Si", 0.5028, 0.7528, 0.3618], ["Si", 0.7474, 0.4965, 0.3632], ["Si", 0.125, 0.125, 0.3158], ["Si", 0.375, 0.375, 0.3158], ["Si", 0.125, 0.625, 0.3158], ["Si", 0.375, 0.875, 0.3158], ["Si", 0.625, 0.125, 0.3158], ["Si", 0.875, 0.375, 0.3158], ["Si", 0.625, 0.625, 0.3158], ["Si", 0.875, 0.875, 0.3158], ["Si", 0.0, 0.0, 0.2707], ["Si", 0.25, 0.25, 0.2707], ["Si", 0.0, 0.5, 0.2707], ["Si", 0.25, 0.75, 0.2707], ["Si", 0.5, 0.0, 0.2707], ["Si", 0.75, 0.25, 0.2707], ["Si", 0.5, 0.5, 0.2707], ["Si", 0.75, 0.75, 0.2707], ["Si", 0.125, 0.375, 0.2255], ["Si", 0.375, 0.125, 0.2255], ["Si", 0.125, 0.875, 0.2255], ["Si", 0.375, 0.625, 0.2255], ["Si", 0.625, 0.375, 0.2255], ["Si", 0.875, 0.125, 0.2255], ["Si", 0.625, 0.875, 0.2255], ["Si", 0.875, 0.625, 0.2255], ["Si", 0.0, 0.25, 0.1804], ["Si", 0.25, 0.0, 0.1804], ["Si", 0.0, 0.75, 0.1804], ["Si", 0.25, 0.5, 0.1804], ["Si", 0.5, 0.25, 0.1804], ["Si", 0.75, 0.0, 0.1804], ["Si", 0.5, 0.75, 0.1804], ["Si", 0.75, 0.5, 0.1804], ["Si", 0.125, 0.125, 0.1353], ["Si", 0.375, 0.375, 0.1353], ["Si", 0.125, 0.625, 0.1353], ["Si", 0.375, 0.875, 0.1353], ["Si", 0.625, 0.125, 0.1353], ["Si", 0.875, 0.375, 0.1353], ["Si", 0.625, 0.625, 0.1353], ["Si", 0.875, 0.875, 0.1353], ["Si", 0.0008, 0.9987, 0.0897], ["Si", 0.2487, 0.2516, 0.0915], ["Si", 0.9996, 0.5017, 0.0882], ["Si", 0.2499, 0.7495, 0.0873], ["Si", 0.5035, 0.997, 0.0903], ["Si", 0.751, 0.2497, 0.0888], ["Si", 0.4959, 0.5052, 0.0895], ["Si", 0.7563, 0.7459, 0.09], ["Si", 0.1295, 0.3784, 0.0444], ["Si", 0.3769, 0.1259, 0.0487], ["Si", 0.1198, 0.8715, 0.0422], ["Si", 0.3767, 0.6301, 0.0393], ["Si", 0.6239, 0.3796, 0.0463], ["Si", 0.8795, 0.1246, 0.0431], ["Si", 0.6321, 0.8718, 0.0461], ["Si", 0.8809, 0.6277, 0.0405], ["Si", 0.0284, 0.2314, 0.0007], ["Si", 0.2364, 0.0189, 0.0046], ["Si", 0.9852, 0.7695, 0.9898], ["Si", 0.2733, 0.4771, 0.9965], ["Si", 0.4801, 0.269, 0.0042], ["Si", 0.7749, 0.9753, 0.0006], ["Si", 0.5312, 0.7368, 0.9962], ["Si", 0.7283, 0.5203, 0.0003], ["Sc", 0.6604, 0.3188, 0.8349], ["O", 0.7817, 0.2014, 0.8817], ["O", 0.2315, 0.5078, 0.9461], ["O", 0.492, 0.235, 0.6911], ["Sc", 0.6555, 0.8586, 0.7635], ["Sc", 0.0624, 0.0128, 0.557], ["O", 0.442, 0.1122, 0.7784], ["O", 0.4851, 0.6305, 0.864], ["Al", 0.4531, 0.4033, 0.6943], ["O", 0.6301, 0.6268, 0.9829], ["Al", 0.5492, 0.6427, 0.706], ["O", 0.5324, 0.1777, 0.8526], ["Sc", 0.693, 0.8655, 0.9113], ["O", 0.58, 0.7933, 0.5497], ["O", 0.3984, 0.5635, 0.6767], ["O", 0.8144, 0.4267, 0.8542], ["O", 0.8868, 0.0977, 0.6875], ["O", 0.8164, 0.8135, 0.7921], ["O", 0.0442, 0.3445, 0.6521], ["O", 0.7849, 0.246, 0.5094], ["Sc", 0.0743, 0.4692, 0.6058], ["Sc", 0.1557, 0.973, 0.8188], ["Al", 0.1652, 0.4367, 0.8987], ["Sc", 0.3804, 0.732, 0.8192], ["O", 0.0765, 0.6156, 0.5542], ["O", 0.2, 0.8742, 0.5754], ["O", 0.1362, 0.1268, 0.9876], ["O", 0.4482, 0.978, 0.5083], ["O", 0.368, 0.6412, 0.57], ["O", 0.5319, 0.4005, 0.6361], ["O", 0.2456, 0.2956, 0.892], ["O", 0.2805, 0.791, 0.8743], ["O", 0.0424, 0.9663, 0.7472], ["O", 0.3193, 0.3636, 0.728], ["O", 0.3161, 0.6251, 0.7686], ["Sc", 0.8975, 0.5735, 0.5391], ["O", 0.2809, 0.9867, 0.9542], ["O", 0.6381, 0.5017, 0.8077], ["Sc", 0.5419, 0.9011, 0.6639], ["O", 0.2435, 0.2172, 0.5008], ["Sc", 0.6034, 0.1373, 0.7428], ["O", 0.7224, 0.0314, 0.5627], ["O", 0.9427, 0.7527, 0.7017], ["O", 0.9502, 0.8738, 0.5609], ["O", 0.3795, 0.3815, 0.8202], ["O", 0.2251, 0.4168, 0.5695], ["Al", 0.0548, 0.24, 0.7928], ["O", 0.5099, 0.8101, 0.9496], ["O", 0.3808, 0.9825, 0.694], ["O", 0.0404, 0.1042, 0.8744], ["O", 0.8761, 0.8731, 0.4665], ["Sc", 0.2422, 0.4677, 0.7839], ["O", 0.8537, 0.4872, 0.7584], ["O", 0.768, 0.7206, 0.8813], ["O", 0.7062, 0.6919, 0.7277], ["O", 0.291, 0.7427, 0.4949], ["O", 0.6458, 0.5449, 0.5713], ["Sc", 0.7482, 0.4368, 0.6142], ["O", 0.1984, 0.1635, 0.7914], ["O", 0.5259, 0.5756, 0.488], ["O", 0.0111, 0.4736, 0.8939], ["O", 0.7426, 0.8725, 0.6335], ["Al", 0.7987, 0.1799, 0.5616], ["O", 0.4822, 0.7845, 0.7232], ["O", 0.4561, 0.2, 0.5821], ["O", 0.5176, 0.8588, 0.8105], ["Sc", 0.3827, 0.9058, 0.908], ["O", 0.0388, 0.0425, 0.4941], ["Sc", 0.2404, 0.5685, 0.5295], ["Al", 0.3392, 0.8634, 0.7318], ["Al", 0.9561, 0.4866, 0.8364], ["O", 0.5539, 0.9717, 0.8858], ["Al", 0.0594, 0.8664, 0.7015], ["O", 0.0478, 0.7319, 0.9436], ["O", 0.1025, 0.5225, 0.7342], ["O", 0.001, 0.2707, 0.95], ["Sc", 0.0565, 0.7635, 0.6005], ["Sc", 0.7939, 0.6982, 0.6615], ["O", 0.5874, 0.0716, 0.6356], ["Sc", 0.1746, 0.1343, 0.9139], ["Sc", 0.3729, 0.8208, 0.5495], ["O", 0.0094, 0.2485, 0.7364], ["O", 0.9286, 0.1303, 0.8009], ["O", 0.5263, 0.2034, 0.9599], ["O", 0.8269, 0.5066, 0.6678], ["Sc", 0.536, 0.034, 0.5683], ["O", 0.9432, 0.4745, 0.4869], ["O", 0.9018, 0.4316, 0.5786], ["Sc", 0.2539, 0.9815, 0.6371], ["Sc", 0.1178, 0.7041, 0.8816], ["Al", 0.6133, 0.6477, 0.5276], ["O", 0.6542, 0.9778, 0.7102], ["O", 0.8617, 0.6842, 0.5975], ["Sc", 0.4891, 0.5732, 0.6138], ["Al", 0.5494, 0.2344, 0.631], ["Sc", 0.6621, 0.5701, 0.8663], ["O", 0.7618, 0.6918, 0.5032], ["O", 0.0694, 0.9231, 0.6464], ["Al", 0.8814, 0.8015, 0.8454], ["O", 0.9611, 0.6444, 0.8261], ["O", 0.6146, 0.1191, 0.4719], ["Al", 0.5391, 0.0205, 0.8253], ["Al", 0.6952, 0.4506, 0.7572], ["O", 0.1388, 0.6024, 0.4624], ["O", 0.2257, 0.5457, 0.8589], ["Sc", 0.884, 0.6725, 0.7588], ["O", 0.1225, 0.6162, 0.6415], ["O", 0.3633, 0.403, 0.4697], ["O", 0.5806, 0.4083, 0.888], ["O", 0.1818, 0.1238, 0.5951], ["Sc", 0.4097, 0.4703, 0.8765], ["O", 0.5758, 0.4855, 0.7205], ["O", 0.2912, 0.0473, 0.8679], ["O", 0.8215, 0.9458, 0.8711], ["O", 0.212, 0.7998, 0.7024], ["O", 0.0424, 0.8496, 0.8495], ["Sc", 0.8706, 0.3577, 0.9144], ["Sc", 0.285, 0.2454, 0.5625], ["O", 0.4238, 0.9213, 0.6057], ["Sc", 0.7725, 0.8404, 0.5678], ["O", 0.7148, 0.2507, 0.608], ["Al", 0.8857, 0.0883, 0.8572], ["Sc", 0.349, 0.2059, 0.8326], ["O", 0.6838, 0.2896, 0.7668], ["Sc", 0.6195, 0.1397, 0.9121], ["O", 0.7112, 0.0183, 0.9542], ["O", 0.1967, 0.1216, 0.6811], ["O", 0.8668, 0.8652, 0.9801], ["Sc", 0.0431, 0.1649, 0.6493], ["Sc", 0.7716, 0.0501, 0.6395], ["Sc", 0.2248, 0.6138, 0.6978], ["Al", 0.9457, 0.0948, 0.7416], ["O", 0.7809, 0.4508, 0.9574], ["O", 0.2818, 0.8815, 0.7855], ["O", 0.673, 0.0365, 0.7933], ["O", 0.3796, 0.3724, 0.9891], ["O", 0.9279, 0.1264, 0.5928], ["O", 0.0673, 0.3867, 0.8132], ["Sc", 0.3192, 0.1721, 0.725], ["O", 0.5927, 0.6893, 0.6509], ["Sc", 0.9706, 0.4199, 0.7091]]}, "structure_after_r2scan": {"lattice_angstrom": [[10.88, 0.0, 0.0], [0.0, 10.88, 0.0], [0.0, 0.0, 30.147]], "sites_fractional": [["Si", 0.9771, 0.9799, 0.4505], ["Si", 0.2773, 0.2778, 0.4533], ["Si", 0.0189, 0.5166, 0.4441], ["Si", 0.2315, 0.7208, 0.4455], ["Si", 0.5067, 0.019, 0.4589], ["Si", 0.7266, 0.2189, 0.4598], ["Si", 0.4751, 0.4912, 0.4477], ["Si", 0.7806, 0.7638, 0.4522], ["Si", 0.1254, 0.3656, 0.4063], ["Si", 0.3781, 0.1284, 0.4091], ["Si", 0.1232, 0.875, 0.4071], ["Si", 0.3718, 0.6215, 0.3996], ["Si", 0.6275, 0.3711, 0.4125], ["Si", 0.8659, 0.1223, 0.4086], ["Si", 0.6183, 0.8701, 0.4139], ["Si", 0.8792, 0.6294, 0.4025], ["Si", 0.9948, 0.2444, 0.3621], ["Si", 0.2515, 0.0022, 0.3628], ["Si", 0.0031, 0.7542, 0.3589], ["Si", 0.2439, 0.4931, 0.3588], ["Si", 0.504, 0.2508, 0.3625], ["Si", 0.743, 0.995, 0.3632], ["Si", 0.5025, 0.7527, 0.3614], ["Si", 0.7475, 0.4968, 0.3628], ["Si", 0.125, 0.125, 0.3158], ["Si", 0.375, 0.375, 0.3158], ["Si", 0.125, 0.625, 0.3158], ["Si", 0.375, 0.875, 0.3158], ["Si", 0.625, 0.125, 0.3158], ["Si", 0.875, 0.375, 0.3158], ["Si", 0.625, 0.625, 0.3158], ["Si", 0.875, 0.875, 0.3158], ["Si", 0.0, 0.0, 0.2707], ["Si", 0.25, 0.25, 0.2707], ["Si", 0.0, 0.5, 0.2707], ["Si", 0.25, 0.75, 0.2707], ["Si", 0.5, 0.0, 0.2707], ["Si", 0.75, 0.25, 0.2707], ["Si", 0.5, 0.5, 0.2707], ["Si", 0.75, 0.75, 0.2707], ["Si", 0.125, 0.375, 0.2255], ["Si", 0.375, 0.125, 0.2255], ["Si", 0.125, 0.875, 0.2255], ["Si", 0.375, 0.625, 0.2255], ["Si", 0.625, 0.375, 0.2255], ["Si", 0.875, 0.125, 0.2255], ["Si", 0.625, 0.875, 0.2255], ["Si", 0.875, 0.625, 0.2255], ["Si", 0.0, 0.25, 0.1804], ["Si", 0.25, 0.0, 0.1804], ["Si", 0.0, 0.75, 0.1804], ["Si", 0.25, 0.5, 0.1804], ["Si", 0.5, 0.25, 0.1804], ["Si", 0.75, 0.0, 0.1804], ["Si", 0.5, 0.75, 0.1804], ["Si", 0.75, 0.5, 0.1804], ["Si", 0.125, 0.125, 0.1353], ["Si", 0.375, 0.375, 0.1353], ["Si", 0.125, 0.625, 0.1353], ["Si", 0.375, 0.875, 0.1353], ["Si", 0.625, 0.125, 0.1353], ["Si", 0.875, 0.375, 0.1353], ["Si", 0.625, 0.625, 0.1353], ["Si", 0.875, 0.875, 0.1353], ["Si", 1.0, 0.9998, 0.0897], ["Si", 0.2483, 0.2518, 0.0912], ["Si", 0.9994, 0.5021, 0.0883], ["Si", 0.25, 0.7495, 0.0876], ["Si", 0.5031, 0.9972, 0.0905], ["Si", 0.7505, 0.2503, 0.0892], ["Si", 0.4956, 0.5052, 0.0896], ["Si", 0.7557, 0.7466, 0.0899], ["Si", 0.1291, 0.3801, 0.0438], ["Si", 0.3772, 0.1257, 0.0485], ["Si", 0.1201, 0.8723, 0.0428], ["Si", 0.3766, 0.6308, 0.039], ["Si", 0.6235, 0.3795, 0.0468], ["Si", 0.8779, 0.1268, 0.0429], ["Si", 0.6313, 0.8731, 0.0458], ["Si", 0.8802, 0.6278, 0.0405], ["Si", 0.0276, 0.2331, 0.0007], ["Si", 0.235, 0.0203, 0.0052], ["Si", 0.9844, 0.7712, 0.9915], ["Si", 0.2751, 0.4771, 0.9961], ["Si", 0.4804, 0.2696, 0.0049], ["Si", 0.7746, 0.9763, 0.0008], ["Si", 0.5322, 0.7368, 0.9964], ["Si", 0.7271, 0.5201, 0.0011], ["Sc", 0.6536, 0.3255, 0.8355], ["O", 0.7787, 0.2054, 0.8816], ["O", 0.2366, 0.5076, 0.9449], ["O", 0.4853, 0.242, 0.6915], ["Sc", 0.6504, 0.8662, 0.7638], ["Sc", 0.0568, 0.0199, 0.5562], ["O", 0.4354, 0.1173, 0.779], ["O", 0.4791, 0.6378, 0.8639], ["Al", 0.4462, 0.4105, 0.6948], ["O", 0.6304, 0.6267, 0.9824], ["Al", 0.5427, 0.6496, 0.7062], ["O", 0.5274, 0.1826, 0.8533], ["Sc", 0.6882, 0.8687, 0.9117], ["O", 0.5744, 0.7962, 0.5498], ["O", 0.3911, 0.5694, 0.6767], ["O", 0.8076, 0.4333, 0.8556], ["O", 0.8806, 0.1086, 0.6871], ["O", 0.8101, 0.8178, 0.7926], ["O", 0.037, 0.3517, 0.6522], ["O", 0.7816, 0.2496, 0.5087], ["Sc", 0.067, 0.4768, 0.6062], ["Sc", 0.1523, 0.9779, 0.8212], ["Al", 0.1594, 0.4392, 0.8987], ["Sc", 0.3747, 0.7389, 0.8187], ["O", 0.0698, 0.6244, 0.5548], ["O", 0.194, 0.8812, 0.5754], ["O", 0.1351, 0.1281, 0.9881], ["O", 0.4466, 0.9831, 0.5077], ["O", 0.36, 0.6491, 0.5707], ["O", 0.5251, 0.4069, 0.6365], ["O", 0.2359, 0.2966, 0.8915], ["O", 0.275, 0.7959, 0.8742], ["O", 0.0353, 0.9742, 0.7465], ["O", 0.3131, 0.3706, 0.7287], ["O", 0.309, 0.6303, 0.7692], ["Sc", 0.8924, 0.5797, 0.5385], ["O", 0.2782, 0.9874, 0.9546], ["O", 0.6319, 0.5073, 0.808], ["Sc", 0.534, 0.9082, 0.6641], ["O", 0.2408, 0.2192, 0.5005], ["Sc", 0.596, 0.1436, 0.7431], ["O", 0.7158, 0.0379, 0.5632], ["O", 0.9361, 0.7589, 0.7016], ["O", 0.9431, 0.8825, 0.562], ["O", 0.3728, 0.3875, 0.8219], ["O", 0.2173, 0.4245, 0.5693], ["Al", 0.0487, 0.2451, 0.7936], ["O", 0.5087, 0.8092, 0.9493], ["O", 0.3731, 0.988, 0.6939], ["O", 0.0371, 0.1055, 0.8722], ["O", 0.8753, 0.8742, 0.4663], ["Sc", 0.2357, 0.4735, 0.7853], ["O", 0.846, 0.4929, 0.7582], ["O", 0.7639, 0.7244, 0.8819], ["O", 0.6993, 0.6991, 0.7277], ["O", 0.2884, 0.7468, 0.4946], ["O", 0.6382, 0.5511, 0.5716], ["Sc", 0.741, 0.4431, 0.614], ["O", 0.193, 0.1695, 0.7919], ["O", 0.5218, 0.576, 0.4882], ["O", 0.0059, 0.4787, 0.8948], ["O", 0.7349, 0.8789, 0.6337], ["Al", 0.7929, 0.1862, 0.5614], ["O", 0.474, 0.7904, 0.7234], ["O", 0.4481, 0.2078, 0.5827], ["O", 0.5116, 0.8655, 0.8102], ["Sc", 0.3797, 0.9076, 0.9086], ["O", 0.0365, 0.0442, 0.4931], ["Sc", 0.2325, 0.5771, 0.5299], ["Al", 0.3315, 0.8697, 0.7318], ["Al", 0.9493, 0.4921, 0.8376], ["O", 0.5494, 0.9751, 0.8856], ["Al", 0.0527, 0.8725, 0.7017], ["O", 0.047, 0.7339, 0.9449], ["O", 0.0951, 0.5288, 0.7351], ["O", 0.0017, 0.2693, 0.9491], ["Sc", 0.0509, 0.7718, 0.6007], ["Sc", 0.7868, 0.7047, 0.6618], ["O", 0.5803, 0.0789, 0.6357], ["Sc", 0.1669, 0.1364, 0.9144], ["Sc", 0.3683, 0.8275, 0.549], ["O", 0.0062, 0.2554, 0.7369], ["O", 0.92, 0.1379, 0.8003], ["O", 0.5282, 0.2045, 0.9605], ["O", 0.8197, 0.5129, 0.6675], ["Sc", 0.5292, 0.0435, 0.5681], ["O", 0.9444, 0.4795, 0.4877], ["O", 0.8947, 0.4392, 0.5787], ["Sc", 0.2485, 0.9909, 0.6367], ["Sc", 0.1133, 0.7088, 0.8825], ["Al", 0.6079, 0.6518, 0.5271], ["O", 0.6469, 0.9848, 0.71], ["O", 0.8546, 0.6912, 0.5974], ["Sc", 0.482, 0.5803, 0.6139], ["Al", 0.5421, 0.2414, 0.6314], ["Sc", 0.656, 0.5753, 0.8668], ["O", 0.7565, 0.6957, 0.5025], ["O", 0.0654, 0.931, 0.6469], ["Al", 0.876, 0.8051, 0.8458], ["O", 0.9547, 0.6488, 0.8263], ["O", 0.6139, 0.121, 0.4711], ["Al", 0.5324, 0.0263, 0.8256], ["Al", 0.6877, 0.4568, 0.7575], ["O", 0.138, 0.6047, 0.4622], ["O", 0.2183, 0.5498, 0.859], ["Sc", 0.878, 0.6778, 0.759], ["O", 0.1145, 0.6235, 0.6422], ["O", 0.3651, 0.3995, 0.4683], ["O", 0.5729, 0.416, 0.8881], ["O", 0.175, 0.1314, 0.5946], ["Sc", 0.402, 0.48, 0.8783], ["O", 0.5687, 0.4929, 0.7209], ["O", 0.2868, 0.0503, 0.8685], ["O", 0.8159, 0.9499, 0.8707], ["O", 0.2041, 0.8047, 0.7034], ["O", 0.0371, 0.8529, 0.8501], ["Sc", 0.8687, 0.3592, 0.9147], ["Sc", 0.2778, 0.2534, 0.562], ["O", 0.4181, 0.9292, 0.6052], ["Sc", 0.7655, 0.8458, 0.5682], ["O", 0.7075, 0.2565, 0.6077], ["Al", 0.8801, 0.0919, 0.8563], ["Sc", 0.3428, 0.2118, 0.8341], ["O", 0.676, 0.2962, 0.7673], ["Sc", 0.6183, 0.141, 0.9122], ["O", 0.7106, 0.019, 0.9541], ["O", 0.1938, 0.1328, 0.6798], ["O", 0.8684, 0.8681, 0.9808], ["Sc", 0.0378, 0.1722, 0.6486], ["Sc", 0.7647, 0.0565, 0.6396], ["Sc", 0.2174, 0.619, 0.6986], ["Al", 0.9395, 0.1029, 0.7413], ["O", 0.7782, 0.4475, 0.9584], ["O", 0.2755, 0.8876, 0.7858], ["O", 0.6659, 0.0428, 0.7934], ["O", 0.3799, 0.3717, 0.9886], ["O", 0.9221, 0.1337, 0.5925], ["O", 0.06, 0.3917, 0.8143], ["Sc", 0.3107, 0.1799, 0.7263], ["O", 0.5855, 0.6959, 0.6511], ["Sc", 0.9641, 0.4256, 0.7095]]}, "definitions": "The barrier for holes is the channel's valence edge less the insulator's, and that for electrons is the insulator's conduction edge less the channel's. By our own rule, the glass's valence edge passes over one filled level for every 20 anions, which in oxides usually puts it 0.2 to 0.7 eV under the highest, and with nitrogen can put it further. Its conduction edge passes over up to as many empty levels that are spread over fewer than ten atoms.", "run_times": ["r²SCAN and HSE06 on the channel's crystal in our DFT code (8 atoms): 26 s on 16 vCPUs (Intel Xeon).", "melt, quench and vibrations of the glass with PET-MAD, 6 runs (110 atoms): 3,512 to 3,776 s each on 4 vCPUs (AMD EPYC).", "r²SCAN relaxation of the glass in our DFT code, 6 runs (110 atoms): 151 to 468 s each on 16 vCPUs (AMD EPYC).", "levels of the glass in our DFT code, once with HSE06 and twice with dielectric-dependent PBE0, 6 runs (110 atoms): 297 to 659 s each on 16 vCPUs (AMD EPYC, Intel Xeon).", "melt and quench of the insulator on the channel with PET-MAD, 10 runs (229 atoms): 664 to 1,598 s each on 16 vCPUs (AMD EPYC, Intel Xeon).", "r²SCAN relaxation of the stack in our DFT code, 10 runs (229 atoms): 107 to 351 s each on 16 vCPUs (AMD EPYC, Intel Xeon)."]}